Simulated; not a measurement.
{"formula": "La4N2Se3", "space_group": "C2/m", "property": "electric field gradients and quadrupole couplings", "method": {"name": "r²SCAN+rVV10", "program": "dft", "known_error": "In our tests on 74 crystals, 83 quadrupole couplings of various elements lay typically 10% from the measured ones, and within 25% four times in five, though small ones can be far off."}, "notes": ["The gradients are for atoms at rest. Vzz is the tensor's principal value of largest size. A coupling is the size of eQVzz/h, for the isotope's tabulated quadrupole moment Q (Stone, IAEA, INDC(NDS)-0833, 2021). A site's number counts its element's sites in the structure's order.", "The remaining notes are on the crystal's structure and ground state.", "The gap in r²SCAN+rVV10 is typically 20 to 30% too narrow, by our tests."], "caution": "Some of these results are doubtful; see the notes after them.", "structure": {"cell": {"a": 13.732, "b": 4.157, "c": 9.704, "beta": 124.32}, "sites": [["La", "4i", 0.1131, 0, 0.3967], ["La", "4i", 0.3086, 0, 0.8698], ["N", "4i", 0.3084, 0, 0.6423], ["Se", "2a", 0, 0, 0], ["Se", "4i", 0.384, 0, 0.2664]], "relaxed_in": "r²SCAN+rVV10", "starting_structure": "a guess, made by putting other elements into another crystal's structure, and relaxing or resizing it with learned potentials"}, "values": {"sites": {"La1": {"Vzz_1e21_V_per_m2": 17.7, "asymmetry": 0.11, "isotope": "139La", "quadrupole_coupling_size_MHz": 88.2, "highest_NQR_line_MHz": 18.9}, "La2": {"Vzz_1e21_V_per_m2": -6.54, "asymmetry": 0.44, "isotope": "139La", "quadrupole_coupling_size_MHz": 32.6, "highest_NQR_line_MHz": 6.85}, "N": {"Vzz_1e21_V_per_m2": -1.5, "asymmetry": 0.42, "Vzz_axis": "towards a neighbouring La", "isotope": "14N", "quadrupole_coupling_size_MHz": 0.742, "highest_NQR_line_MHz": 0.634}, "Se1": {"Vzz_1e21_V_per_m2": 2.81, "asymmetry": 0.96}, "Se2": {"Vzz_1e21_V_per_m2": 2.0, "asymmetry": 0.15}}}, "ground_state": {"method": "r²SCAN+rVV10", "program": "dft", "energy_above_hull_meV_per_atom": 20, "magnetic_order": "none"}, "notes_on_the_results": {"notes": ["By Löwdin's projections, N's p orbital along the axis of Vzz holds 1.37 electrons, and the two across it 1.35 each on average. These counts move charge from anions to cations, so they compare only between sites with like neighbours, and to about 0.03 electron. In our tests an imbalance of under 0.2 electron followed the gradient poorly.", "Where the asymmetry is near 1, Vzz's sign and axis say little.", "The remaining notes are on the crystal's structure and ground state.", "The crystal lies 20 meV per atom above another structure of this formula, one built by analogy with a form of Ce₄N₂Se₃, in space group Pnma.", "Another structure of this formula, one from the Materials Project in space group C2/c, lies 18 meV per atom below the crystal."]}, "run_times": {"this_property": ["r²SCAN+rVV10 single point with electric field gradients (9 atoms, 200 k-points): 8 s on 16 vCPUs (AMD EPYC).", "r²SCAN+rVV10 single point (9 atoms, 200 k-points): 11 s on 16 vCPUs (AMD EPYC).", "Together these used 5.1 vCPU-minutes."]}}